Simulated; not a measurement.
{"material": "amorphous As₃₈Se₃₇Te₂₅", "family": "infrared chalcogenide glasses", "design": {"base": "Se", "second": "Te", "second_percent": 25, "third": "As", "third_percent": 38, "fourth": null, "fourth_percent": 0}, "nominal_atomic_percent": {"As": 38.0, "Se": 37.0, "Te": 25.0}, "method": "A learned potential (a NEP) cooled 6 melts of about 100 atoms (starting temperature 1200 K) at 0.7 K/ps, under 0.3 GPa, and another, PET-MAD, annealed them. r²SCAN+rVV10 then relaxed each glass's atoms and volume at 0 K. The melts were cooled under a load, which was chosen to bring six trial glasses near their measured densities. So fast a quench leaves more disorder than a real glass has, and the composition may really crystallise or unmix. VASP then calculated the cells in r²SCAN+rVV10 at one k-point, without spin. A cell counts as relaxed if no force is over 0.15 eV/Å. A learned potential proposes how the ions follow a strain or a field, and directions in which it slides are pinned. That can leave one cell's modulus a fifth too high. The moduli are Voigt's averages, an upper bound. Neighbours are counted within 0.4 Å of the sum of their covalent radii but not across four-membered rings, and their means are over the atoms. The mean bond length averages each kind of bond's median. The formation energy is from the elements' crystals and molecules, whose runs had their own cutoff and k-meshes, with no correction. The electrons' responses are plain r²SCAN's. The spectrum is of independent electrons on a finer mesh, with the empty bands raised by HSE06's shift. Tauc's line is fitted where α is 100,000 to 400,000 per cm. The index is at 1550 nm, from that spectrum alone. The index leaves out the defects' absorption, below the Tauc gap or under 0.25 eV in r²SCAN. A nearly gapless cell's index can be a fifth from the others'.", "check_against_measurements": {"summary": "Against measurements on chalcogenide films and glasses, this method's mean error, and its root-mean-square error in a change, were: density 3% low and 4% (32 cases, and 1 with no value); Young's modulus 14% low and 20% (32 cases); index 7% high and 11% (18 cases); dielectric constant κ 4% high and 24% (8 cases, and 2 with no value); Tauc gap 22% low and 29% (27 cases). Over amorphous materials of all sorts, they were 1% high and 2% for 50 bond lengths, and 1% high and 13% for 53 coordination numbers. Between like materials the Tauc gap did no better than predicting no change. There were too few cases to judge dielectric constant κ. No formation energy or thermal conductivity was compared.", "properties": {"density": {"bar": "met", "least_change_taken_as_resolved": "10%"}, "Young's modulus": {"bar": "missed, with an error in a change of 20%, against a bar of 13% and 44% for predicting no change", "least_change_taken_as_resolved": "22%"}, "refractive index": {"bar": "missed, with an error in a change of 11%, against a bar of 3.5% and 22% for predicting no change", "least_change_taken_as_resolved": "13%"}, "mean bond length": {"bar": "missed, with an error in a change of 2.7% among films, against a bar of 2% and 22% for predicting no change", "least_change_taken_as_resolved": "4%"}, "mean coordination number": {"bar": "missed, with an error in a change of 13% (15% among films), against a bar of 10% and 69% for predicting no change", "least_change_taken_as_resolved": "17%"}}, "failed": {"Tauc gap, between like materials": "an error in a change of 29%, against a bar of 9% and 24% for predicting no change"}}, "remarks": ["Tauc's line is fitted to the cells' mean r²SCAN spectrum of independent electrons, raised by that much, where α is 100,000 to 400,000 cm⁻¹."], "density_g_per_cm3": {"mean": 4.85, "standard_error": 0.025, "cells": 6}, "youngs_modulus_gpa": {"mean": 16.388, "standard_error": 0.885, "cells": 6}, "refractive_index": {"mean": 3.415, "standard_error": 0.092, "cells": 4}, "static_dielectric_constant": {"mean": 14.749, "standard_error": 0.267, "cells": 2}, "tauc_gap_ev": {"mean": 1.051, "standard_error": 0.069, "cells": 4}, "mean_coordination": {"mean": 2.403, "standard_error": 0.015, "cells": 6}, "mean_bond_length_angstrom": {"mean": 2.52, "standard_error": 0.002, "cells": 6}, "formation_energy_ev_per_atom": {"mean": 0.026, "standard_error": 0.001, "cells": 6}, "reuss_lower_bound_on_youngs_modulus_gpa": 14.379, "neighbours": {"As": {"As": {"number": 0.57, "median_distance_angstrom": 2.513}, "Se": {"number": 1.754, "median_distance_angstrom": 2.425}, "Te": {"number": 0.684, "median_distance_angstrom": 2.647}}, "Se": {"As": {"number": 1.802, "median_distance_angstrom": 2.425}, "Se": {"number": 0.027, "median_distance_angstrom": 2.369}, "Te": {"number": 0.171, "median_distance_angstrom": 2.587}}, "Te": {"As": {"number": 1.04, "median_distance_angstrom": 2.647}, "Se": {"number": 0.253, "median_distance_angstrom": 2.587}, "Te": {"number": 0.787, "median_distance_angstrom": 2.797}}}, "spectrum": {"note": "Near and below the gap it includes the defect states that so fast a quench leaves.", "photon_energy_ev": [0.1, 0.6, 1.1, 1.6, 2.1, 2.6, 3.1, 3.6, 4.1], "epsilon_2": [0.0, 5.646, 1.727, 3.539, 7.602, 10.384, 11.702, 11.598, 11.22]}, "notes_on_the_results": {"remarks": ["Cell 1 gave no response to a field. Its gap in r²SCAN is under 0.25 eV, which is too narrow for a finite field.", "Cell 2 gave no response to a field. Its gap in r²SCAN is under 0.25 eV, which is too narrow for a finite field.", "HSE06's highest filled and lowest empty levels at Γ, which may be a defect's, lie 0.29, 0.39, 1.35, 1.46 eV apart in the cells. It puts the six levels on each side of the gap 0.40 eV further apart, on average, than r²SCAN does.", "The cells' own indices are 3.413, 3.665, 3.304, 3.265, and those cells' mean density is 4.861 g/cm³."]}, "run_times": ["melt and quench on a learned NEP in LAMMPS, and an anneal on PET-MAD-S 1.6, 6 runs (100 atoms): 778 to 1,245 s each on 4 vCPUs (AMD EPYC, Intel Xeon).", "r²SCAN+rVV10 relaxation in VASP, 6 runs (100 atoms): 669 to 1,656 s each on 16 vCPUs (AMD EPYC, Intel Xeon).", "r²SCAN response to a field in VASP, with no result, 2 runs: 72 to 80 s each on 16 vCPUs (Intel Xeon).", "r²SCAN+rVV10 elastic constants in VASP, 6 runs (100 atoms): 690 to 1,148 s each on 16 vCPUs (AMD EPYC, Intel Xeon).", "HSE06 levels in VASP, 4 runs (100 atoms): 144 to 253 s each on 16 vCPUs (AMD EPYC, Intel Xeon).", "r²SCAN optical spectrum in VASP, 4 runs (100 atoms): 429 to 858 s each on 16 vCPUs (AMD EPYC, Intel Xeon).", "r²SCAN response to a field in VASP, 2 runs (100 atoms): 1,761 to 1,858 s each on 16 vCPUs (AMD EPYC).", "r²SCAN+rVV10 force constants in VASP, 2 runs (100 atoms): 474 to 525 s each on 16 vCPUs (AMD EPYC, Intel Xeon)."]}